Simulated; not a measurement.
{"formula": "Cs3KTe2O8", "space_group": "P-3m1", "property": "band gap", "method": {"name": "HSE06, without phonons or spin–orbit coupling, but for the values that name the coupling", "program": "dft", "known_error": "In our tests on crystals other than halides to which it gave 4 to 6 eV, HSE06 missed 14 measured band gaps by 0.4 eV on average, nearly always too narrow, and 28 edges of absorption by as much, either way."}, "notes": ["The change that spin–orbit coupling makes to the gap is from HSE06 made self-consistent with it."], "values": {"band_gap_eV": 4.91, "gap_type": "indirect", "valence_top_at": "K", "conduction_bottom_at": "Γ", "least_direct_gap_eV": 4.94, "least_direct_gap_at": "Γ", "band_gap_with_spin_orbit_eV": 4.91, "gap_type_with_spin_orbit": "indirect, but nearly direct", "least_direct_gap_with_spin_orbit_eV": 4.93}, "structure": {"cell": {"a": 6.557, "c": 8.414}, "sites": [["Cs", "1a", 0, 0, 0], ["Cs", "2d", "1/3", "2/3", 0.337], ["K", "1b", 0, 0, 0.5], ["Te", "2d", "1/3", "2/3", 0.7835], ["O", "2d", "1/3", "2/3", 0.9989], ["O", "6i", 0.1838, 0.8162, 0.7034]], "relaxed_in": "r²SCAN", "starting_structure": "a calculated one from the Alexandria database"}, "ground_state": {"method": "r²SCAN", "program": "dft", "energy_above_hull_meV_per_atom": 0, "band_gap_eV": 3.72, "band_gap_with_spin_orbit_eV": 3.72, "magnetic_order": "none"}, "run_times": {"this_property": ["HSE06 single point with band energies (14 atoms, 18 k-points, bands at 2 k-points): 14 s on 16 vCPUs (AMD EPYC).", "HSE06 single point (14 atoms, 18 k-points): 7 s on 16 vCPUs (AMD EPYC).", "HSE06+SOC single point (14 atoms, 18 k-points): 34 s on 16 vCPUs (AMD EPYC).", "Together these used 15 vCPU-minutes."]}}